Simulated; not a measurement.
{"title": "HF replacing OH on (*N)₂(*NH)Si(OH), with a neighbouring group of the surface as the proton's relay, on β-Si₃N₄(0001) with 6.0 OH and 6.0 NH per nm²", "sort": "exchange of an end group", "process": "chemical etching, by neutral molecules or atoms in a vacuum, with no ions, light or solvent", "equation": "(*N)₂(*NH)Si(OH) + HF(g) → (*N)₂(*NH)SiF + H₂O(g)", "notation": "A star marks an atom that is bound to the rest of the solid, a dot a dangling bond, and (g) one molecule or atom in the gas.", "surface": "β-Si₃N₄(0001) with 6.0 OH and 6.0 NH per nm².", "molecules": ["HF, hydrogen fluoride"], "series": [{"series": "A molecule breaks one of a surface atom's bonds (the etchant: HF; the surface: β-Si₃N₄(0001) with 6.0 OH and 6.0 NH per nm²; the site: 1; the bond: to OH; the atom's end groups: (OH); the atom's bonds to the solid: 3)", "what_changes": "the proton's relay", "here": "a group of the surface"}, {"series": "A molecule breaks one of a surface atom's bonds (the etchant: HF; the proton's relay: a group of the surface; the atom's end groups: (OH); the atom's bonds to the solid: 3; the kind of bond: an end group's)", "what_changes": "the surface and its site", "here": "β-Si₃N₄(0001) with 6.0 OH and 6.0 NH per nm²; site 1; (*N)₂(*NH)Si(OH); bond to OH"}], "method": {"slab": "The slab was cut from the bulk crystal, with five atomic planes. Its lowest layers are held at the bulk's places, and their cut bonds are capped with H. Its top was annealed with the learned potential PET-MAD-S 1.6, and r²SCAN+rVV10 then chose among several forms. For this record DFT relaxed all but the 60 held atoms of the slab's 150 (Si₄₅N₆₀H₃₆O₉), in a periodic cell of 13.16 by 13.16 Å at 120° (1.50 nm²) that is 25 Å high. The cell's sides and the held atoms' places were set beforehand, with our DFT code, another plane-wave PAW code.", "dft": "Plane-wave PAW DFT in VASP 6.6.1, with a cutoff of 500 eV, the Γ point alone, Gaussian smearing of 0.01 eV and a dipole correction. Each gas is one molecule in a box, at the same cutoff. The PAW datasets are VASP's F_GW_new, H_GW, N_GW_new, O_GW_new and Si, whose projectors are applied in real space on slabs. Structures were converged on r²SCAN+rVV10's own forces, to 0.03 eV/Å unless a doubt says otherwise, by our optimiser, in which a learned potential only chooses the next point. Each energy is then a single point from a fresh start, with its total moment held at a whole number. Where a closed shell on a slab had orbitals that polarise easily, or a narrow gap, a start with opposed moments was tried too, and a triplet if that won, if the gap was narrow or, in r²SCAN+rVV10, if one atom had filled and empty levels close together. A molecule with a small gap was tried at other total moments. Other methods began from r²SCAN+rVV10's moments, and on a slab kept an open shell's total. The lowest state is given, and that search can miss a lower one. The values in HSE06-D3(BJ), rev-vdW-DF2 and RPBE are such single points on r²SCAN+rVV10's structures, and not those methods' own minima or saddles. RPBE has no dispersion term, so can put a state that dispersion binds, as it does a large adsorbed molecule, far too high. Short launches in RPBE start each run, seed its spins, and print the charges of r²SCAN+rVV10's orbitals, which they then hold still. Their energies and forces, of which VASP can warn, aren't used. HSE06's exact exchange is on VASP's coarser grid (PRECFOCK = Fast), which by an estimate puts about 1% of such cases off by 0.02 to 0.05 eV, or over 10% of a small value.", "search": "Paths were searched with the potential PET-MAD (PET-MAD-S 1.6, learned from r²SCAN without spin), with D3(BJ) added. From 4 choices of reacting atoms it relaxed 152 poses with the bonds half made, tried to climb from 4 of them to saddles, and drove the bonds from 42 other starts, and found 2 paths, repeats included. 2 of the lowest paths were then tried in DFT. The record gives one that runs downhill from the gas if there is one, and otherwise the lowest, preferring those without side reactions. Each saddle has a negative curvature in DFT, and was followed down on both sides. A lower path, or another reaction altogether, may exist. Any barrier between the gas and the path's start wasn't searched for in DFT. Beside those counts, a second search from 24 new starts, with another learned potential, offered DFT one further path. The path that is given came from it. The lowest product was also sought by a second search, from new starts. Products were only sought at the bonds that have a relay nearby.", "clusters": "A value “on a cluster” is the slab's in HSE06-D3(BJ), plus the named method's less HSE06-D3(BJ)'s on H13FN4OSi3, which is cut from each structure around the reacting atoms, with H on its 9 cut bonds. A gas is its own cluster. Those runs are PySCF's, all-electron and scalar-relativistic (X2C), with density fitting and no counterpoise correction. The functionals are in x2c-TZVPPall with added diffuse functions, and the VV10 and rVV10 terms are evaluated on densities that were converged without them. CCSD(T) is on restricted Hartree–Fock orbitals in x2c-TZVPPall, with a frozen core, and without the empty natural orbitals that MP2 and HSE06 hardly fill. MP2 adds those orbitals and the step to x2c-QZVPPall with diffuse functions, without extrapolating. Whatever the cluster leaves out, such as most of a molecule's binding by dispersion, stays the hybrid's. As a test of the cut, the change from r²SCAN+rVV10 to HSE06-D3(BJ) in the reaction energy differs by 0.02 eV between cluster and slab, or 5% of that value. In six steps of deposition, ωB97M-V's values on a cluster lay a mean 0.07 eV (6%) from its values on the whole slab in our DFT code, mostly binding more, and 0.19 eV (25%) for one adsorption.", "zero_point_terms": "They are harmonic, from the vibrations of 13 atoms at and around the reacting bonds, with all the others held. DFT's are from central differences of 0.03 Å, which soften the turning of an X–H, so that a free H₂'s or HF's reads up to about 200i cm⁻¹. "}, "known_errors": ["Where 17 saddles from the same search were set against experiments, mostly for small molecules on silicon and metals, r²SCAN+rVV10's energy from the gas was off by 0.38 eV on average (70% of their mean size), and too low in 16. Against seven measured activation energies of eliminations from silanes, halodisilanes and germanes in the gas, r²SCAN+rVV10 with zero-point terms was off by 0.18 eV on average (8%), and missed our mark on the changes between like reactions (0.28 eV off, or about 100% of their mean size). On those molecules ωB97M-V (7%) and CCSD(T) (5%) met our marks. The highest step of one atom's removal didn't predict the measured activation energies of eight whole etches of Si and SiO₂, and missed our mark. Three of those, all by halogens or their atoms, had a stage for which no path to a stable product was found, and the other five were off by 0.8 eV on average (about 80%). These checks, and any counts of repeated searches, are from calculations in our DFT code, another code. The quickest 26 of 28 steps that were searched afresh in both codes had the same sort of outcome, though in one a search found only a part of the path. Their r²SCAN+rVV10 barriers and other energies differed by a mean 0.018 eV (under 2%), and by at most 0.05 eV but for two reaction energies (0.13 and 0.28 eV), whose searches probably found different products. The other 2 weren't compared.", "In a random 44 steps with a whole barrier, a harder search from another seed moved that by a mean 0.04 eV (3%), and lowered no highest saddle by over 0.05 eV, but in two it found only a barrier 0.3 or 0.5 eV (5 or 48%) higher. Of eight with a partial or stray path, it lowered one by 1.05 eV (75% of those barriers' mean). Of 11 with no barrier, it gave a saddle in one. ", "Energies are electronic ones, extrapolated to no smearing, with no zero-point, thermal or entropy terms and no spin–orbit coupling. They hold for this slab and coverage, and the slab's size wasn't varied for this case."], "doubts": ["Some of these results are doubtful; see the notes after them."], "reacting_bonds": {"mechanism_searched": "The reacting Si atom gains F, and the O atom from which it parts gains H. The proton goes by way of a neighbouring group of the surface, which takes it and gives up one of its own.", "site_and_mechanism": "by a relay", "bonds_to_form": ["Si85–F151", "N103–H152", "O133–H127"], "bonds_to_break": ["F151–H152", "N103–H127", "Si85–O133"]}, "outcome": "One saddle was found on the path.", "values": [{"quantity": "barrier, for a later part of the step", "definition": "The energy of the saddle less that of the adsorbed complex. The path itself starts 1.01 eV above the latter, and no barrier between those two was calculated.", "eV": {"r²SCAN+rVV10": 1.8, "CCSD(T) on a cluster": 1.99, "HSE06-D3(BJ)": 1.9, "rev-vdW-DF2": 1.76, "RPBE": 1.95, "ωB97M-V on a cluster": 1.89}, "agreement": "The slab's 3 methods with dispersion span 0.14 eV, or 8% of r²SCAN+rVV10's value.", "zero_point_term_to_add_eV": {"r²SCAN+rVV10": 0.01}}, {"quantity": "saddle's energy from the gas, for a later part of the step", "definition": "The energy of the saddle less that of the reactants apart. It's negative where the saddle lies below the gas's level.", "eV": {"r²SCAN+rVV10": 1.21, "CCSD(T) on a cluster": 1.47, "HSE06-D3(BJ)": 1.38, "rev-vdW-DF2": 1.22, "RPBE": 1.68, "ωB97M-V on a cluster": 1.37}, "agreement": "The slab's 3 methods with dispersion agree on the sign, and span 0.17 eV, or 14% of r²SCAN+rVV10's value. RPBE, without dispersion, has the same sign as r²SCAN+rVV10.", "zero_point_term_to_add_eV": {"r²SCAN+rVV10": 0.09}}, {"quantity": "reverse barrier, for a part of the step", "definition": "The energy of the saddle less that of the path's end.", "eV": {"r²SCAN+rVV10": 2.09, "CCSD(T) on a cluster": 2.24, "HSE06-D3(BJ)": 2.13, "rev-vdW-DF2": 1.99, "RPBE": 2.18, "ωB97M-V on a cluster": 2.16}, "agreement": "The slab's 3 methods with dispersion span 0.14 eV, or 7% of r²SCAN+rVV10's value.", "zero_point_term_to_add_eV": {"r²SCAN+rVV10": 0.0}}, {"quantity": "adsorption energy", "definition": "The energy of the adsorbed complex less that of the reactants apart. It's negative where the gas binds, before it reacts. Only places near the reacting sites were searched.", "eV": {"r²SCAN+rVV10": -0.59, "CCSD(T) on a cluster": -0.51, "HSE06-D3(BJ)": -0.52, "rev-vdW-DF2": -0.54, "RPBE": -0.27, "ωB97M-V on a cluster": -0.52}, "agreement": "The slab's 3 methods with dispersion agree on the sign, and span 0.07 eV, or 12% of r²SCAN+rVV10's value. RPBE, without dispersion, has the same sign as r²SCAN+rVV10.", "zero_point_term_to_add_eV": {"r²SCAN+rVV10": 0.08}}, {"quantity": "reaction energy", "definition": "The energy of the products apart less that of the reactants apart. It's negative where the step releases energy. The surface after was relaxed from this path's end, and may not be in its lowest form.", "eV": {"r²SCAN+rVV10": -0.32, "CCSD(T) on a cluster": -0.29, "HSE06-D3(BJ)": -0.26, "rev-vdW-DF2": -0.27, "RPBE": -0.41, "ωB97M-V on a cluster": -0.3}, "agreement": "The slab's 3 methods with dispersion agree on the sign, and span 0.06 eV, or 19% of r²SCAN+rVV10's value. RPBE, without dispersion, has the same sign as r²SCAN+rVV10.", "zero_point_term_to_add_eV": {"r²SCAN+rVV10": -0.01}}, {"quantity": "reaction energy before anything leaves", "definition": "The energy of the path's end less that of the reactants apart.", "eV": {"r²SCAN+rVV10": -0.88, "CCSD(T) on a cluster": -0.77, "HSE06-D3(BJ)": -0.76, "rev-vdW-DF2": -0.77, "RPBE": -0.5, "ωB97M-V on a cluster": -0.79}, "agreement": "The slab's 3 methods with dispersion agree on the sign, and span 0.12 eV, or 14% of r²SCAN+rVV10's value. RPBE, without dispersion, has the same sign as r²SCAN+rVV10.", "zero_point_term_to_add_eV": {"r²SCAN+rVV10": 0.09}}, {"quantity": "desorption energy of what leaves", "definition": "The energy of the products apart less that of the path's end. It includes the surface's relaxation afterwards, and no barrier to it was searched for.", "eV": {"r²SCAN+rVV10": 0.56, "CCSD(T) on a cluster": 0.48, "HSE06-D3(BJ)": 0.5, "rev-vdW-DF2": 0.49, "RPBE": 0.08, "ωB97M-V on a cluster": 0.49}, "agreement": "The slab's 3 methods with dispersion agree on the sign, and span 0.07 eV, or 13% of r²SCAN+rVV10's value. RPBE, without dispersion, has the same sign as r²SCAN+rVV10.", "zero_point_term_to_add_eV": {"r²SCAN+rVV10": -0.09}}], "notes": ["A separate search over sites and conformers found no product of this equation alone that lies more than 0.05 eV below this path's.", "No rate is given, since the barrier or the vibrations that were calculated don't support one."], "states": {"about": "All of these are r²SCAN+rVV10's, unless a key names another method. An atom's number is its place in the cell, and a bonded neighbour is any atom within about 1.3 times the sum of the covalent radii, which at a saddle can be a mere contact. Energies count from the surface before the step, with any arriving gas far away. An imaginary wavenumber is from DFT's curvature along a direction that the optimiser's model gave, so its size is roughly a lower limit. Stiff vibrations are the harmonic ones above 1300 cm⁻¹, of the atoms around the reacting bonds alone. A slab's gap and edges are those of the whole thin slab at its k-points, surface states and underside included, so they aren't the material's own. Where a molecule has no bound empty level, its LUMO is a state of its box. The dipole is the whole cell's, and is positive where its positive end is on top. Bader's charges are from VASP's smooth valence density, in basins that critic2 found, and in tests lay up to 0.23 e from those of our DFT code (about 6% of Si's, and 10% of H's). ", "in_order": [{"state": "the surface before the step", "is": "a minimum", "lengths_Å": {"O133–H127": 2.78, "N103–H127": 1.02, "Si85–O133": 1.63}, "stiff_vibrations_per_cm": [3404, 3405, 3609], "bonded_neighbours_Å": {"Si85": "O133 1.63, N99 1.72, N94 1.72, N79 1.74", "N103": "H127 1.02, Si93 1.72, Si67 1.72", "H127": "N103 1.02", "O133": "H136 0.97, Si85 1.63"}, "bader_charges_e": {"Si85": 3.13, "N103": -2.0, "H127": 0.47, "O133": -1.49}, "gap_eV": {"r²SCAN+rVV10": 4.63, "HSE06-D3(BJ)": 5.02}, "band_edges_from_the_vacuum_eV": {"r²SCAN+rVV10": {"highest_filled": -6.62, "lowest_empty": -1.99}, "HSE06-D3(BJ)": {"highest_filled": -7.26, "lowest_empty": -2.24}}, "dipole_e_Å": -1.22}, {"state": "the arriving gas", "is": "a molecule of HF", "lengths_Å": {"F151–H152": 0.92}, "stiff_vibrations_per_cm": [4055], "bonded_neighbours_Å": {"F151": "H152 0.92", "H152": "F151 0.92"}, "bader_charges_e": {"F151": -0.77, "H152": 0.77}, "homo_lumo_gap_eV": {"r²SCAN+rVV10": 9.72, "HSE06-D3(BJ)": 10.73}}, {"state": "the adsorbed complex", "is": "a minimum off the path, the lowest that was found with the gas whole, which may lie at another site", "energy_eV": -0.59, "lengths_Å": {"F151–H152": 0.97, "H152–O139": 1.57, "F151–H149": 1.71}, "stiff_vibrations_per_cm": [3116, 3409, 3411, 3650], "bonded_neighbours_Å": {"O139": "H142 1.00, Si88 1.66", "H149": "O146 0.98", "F151": "H152 0.97", "H152": "F151 0.97"}, "bader_charges_e": {"O139": -1.48, "H149": 0.71, "F151": -0.82, "H152": 0.78, "sum over the atoms from the gas": -0.04}, "gap_eV": {"r²SCAN+rVV10": 4.63, "HSE06-D3(BJ)": 5.02}, "dipole_e_Å": -1.3}, {"state": "the path's start", "is": "a minimum", "energy_eV": 0.42, "lengths_Å": {"Si85–F151": 1.72, "N103–H152": 1.04, "O133–H127": 2.65, "F151–H152": 3.37, "N103–H127": 1.03, "Si85–O133": 1.71}}, {"state": "the saddle", "is": "a saddle", "energy_eV": 1.21, "lengths_Å": {"Si85–F151": 1.7, "N103–H152": 1.03, "O133–H127": 1.04, "F151–H152": 3.1, "N103–H127": 1.56, "Si85–O133": 2.08}, "angles_deg": {"H152–F151–Si85": 59, "O133–Si85–F151": 73, "F151–H152–N103": 123, "H127–N103–H152": 88, "N103–H127–O133": 147, "Si85–O133–H127": 109}, "stiff_vibrations_per_cm": [1640, 2423, 3325, 3456, 3672], "bonded_neighbours_Å": {"Si85": "F151 1.70, N99 1.72, N94 1.72, N79 1.84, O133 2.08", "N103": "H152 1.03, Si93 1.74, Si67 1.76", "H127": "O133 1.04", "O133": "H136 0.97, H127 1.04, Si85 2.08", "F151": "Si85 1.70", "H152": "N103 1.03"}, "bader_charges_e": {"Si85": 3.12, "N103": -1.92, "H127": 0.66, "O133": -1.38, "F151": -0.86, "H152": 0.41}, "gap_eV": {"r²SCAN+rVV10": 4.64, "HSE06-D3(BJ)": 5.03}, "dipole_e_Å": -1.08}, {"state": "the path's end", "is": "a minimum", "energy_eV": -0.88, "lengths_Å": {"Si85–F151": 1.59, "N103–H152": 1.02, "O133–H127": 0.98, "F151–H152": 2.3, "N103–H127": 2.97, "Si85–O133": 4.12}, "stiff_vibrations_per_cm": [1620, 3363, 3403, 3551, 3832], "bonded_neighbours_Å": {"Si85": "F151 1.59, N99 1.70, N94 1.71, N79 1.72", "N103": "H152 1.02, Si93 1.69, Si67 1.70", "H127": "O133 0.98", "O133": "H136 0.96, H127 0.98", "F151": "Si85 1.59", "H152": "N103 1.02"}, "bader_charges_e": {"Si85": 3.15, "N103": -2.06, "H127": 0.67, "O133": -1.31, "F151": -0.86, "H152": 0.52}, "gap_eV": {"r²SCAN+rVV10": 4.63, "HSE06-D3(BJ)": 5.04}, "dipole_e_Å": -0.96}, {"state": "the surface after the step", "is": "a minimum", "lengths_Å": {"Si85–F151": 1.6, "N103–H152": 1.02, "F151–H152": 2.4}, "stiff_vibrations_per_cm": [3399, 3516], "bonded_neighbours_Å": {"Si85": "F151 1.60, N99 1.71, N94 1.71, N79 1.72", "N103": "H152 1.02, Si93 1.70, Si67 1.70", "F151": "Si85 1.60", "H152": "N103 1.02"}, "bader_charges_e": {"Si85": 3.15, "N103": -2.0, "F151": -0.86, "H152": 0.47}, "gap_eV": {"r²SCAN+rVV10": 4.63, "HSE06-D3(BJ)": 4.99}, "band_edges_from_the_vacuum_eV": {"r²SCAN+rVV10": {"highest_filled": -6.57, "lowest_empty": -1.94}, "HSE06-D3(BJ)": {"highest_filled": -7.22, "lowest_empty": -2.23}}, "dipole_e_Å": -1.18}, {"state": "the leaving gas", "is": "a molecule of H₂O", "lengths_Å": {"O133–H127": 0.96}, "stiff_vibrations_per_cm": [1637, 3786, 3889], "bonded_neighbours_Å": {"H127": "O133 0.96", "O133": "H136 0.96, H127 0.96"}, "bader_charges_e": {"H127": 0.62, "O133": -1.24}, "homo_lumo_gap_eV": {"r²SCAN+rVV10": 7.2, "HSE06-D3(BJ)": 7.96}}]}, "structures": {"about": "Positions in Å of the reacting groups and the atoms that hold them, with the vacuum along +z. The minima and saddles are r²SCAN+rVV10's. The slab is periodic in its plane, so two bonded atoms may be printed a cell apart.", "the path's start": "Si67 2.67 -0.11 11.53; N79 1.90 1.39 11.65; Si85 1.45 2.28 13.39; Si93 1.11 -2.52 13.00; N94 2.21 3.82 13.15; N99 -0.21 2.39 12.95; N103 2.21 -1.11 12.99; H127 3.08 -1.37 13.49; O133 2.48 1.13 14.14; H136 2.35 1.28 15.09; F151 0.93 2.57 15.01; H152 1.88 -0.36 13.63", "the saddle": "Si67 2.65 -0.16 11.55; N79 1.94 1.40 11.65; Si85 1.50 2.23 13.24; Si93 1.13 -2.49 13.00; N94 2.24 3.78 13.18; N99 -0.18 2.43 12.89; N103 1.96 -0.96 12.96; H127 2.68 0.02 13.93; O133 2.87 1.01 14.20; H136 2.54 1.13 15.11; F151 1.03 2.14 14.87; H152 1.11 -0.39 13.08", "the path's end": "Si67 2.66 -0.19 11.57; N79 1.96 1.40 11.55; Si85 1.52 2.25 12.98; Si93 1.16 -2.42 13.02; N94 2.19 3.81 13.14; N99 -0.17 2.43 12.97; N103 2.13 -1.04 12.94; H127 4.15 -1.19 15.12; O133 4.06 -0.22 15.08; H136 3.79 0.07 15.95; F151 1.97 1.43 14.27; H152 2.61 -0.73 13.79"}, "notes_on_the_results": {"doubts": ["The crystal's own narrow channels run straight through the slab, to its held back. Its lowest empty level lies at its back.", "The path's start lies 1.01 eV above the adsorbed complex. No path up to it was converged, so a higher saddle may lie there.", "At the path's start F151–H152 parted already. No saddle was located for that, and one may lie higher."]}, "run_times": ["search for the step's paths with the learned potential PET-MAD and D3(BJ) (152 atoms): 14,371 s on 16 vCPUs (AMD EPYC).", "starts for a second search with the learned potential PET-MAD and D3(BJ) (152 atoms): 558 s on 8 vCPUs (AMD EPYC).", "searches for saddles and their ends with a learned potential, and not DFT (152 atoms): 229 s on one shared H100.", "single points on a second search's paths with the learned potential PET-MAD and D3(BJ) (152 atoms): 139 s on 4 vCPUs (AMD EPYC).", "search for the lowest product with the learned potential PET-MAD and D3(BJ), 2 runs (152 atoms): 362 to 590 s each on 16 vCPUs (AMD EPYC).", "first guesses at the step's saddles with the learned potential PET-MAD and D3(BJ) (152 atoms): 409 s on 16 vCPUs (AMD EPYC).", "relaxations with a learned potential, and not DFT (149 atoms): 21 s on one shared H100.", "checks of the proposed structures with the learned potential PET-MAD and D3(BJ) (152 atoms): 71 s on 8 vCPUs (AMD EPYC).", "single points of a molecule or a capped cluster in HSE06-D3(BJ), ωB97M-V, r²SCAN+rVV10, in a triple-zeta basis, in PySCF, 7 runs (2 to 22 atoms): 10 to 287 s each on 8 vCPUs (AMD EPYC).", "CCSD(T) of a molecule or a capped cluster in a triple-zeta basis, with MP2 in a quadruple-zeta one, in PySCF, 5 runs (19 to 22 atoms): 385 to 1,020 s each on 16 vCPUs (AMD EPYC, Intel Xeon).", "CCSD(T) of a molecule or a capped cluster in a triple-zeta basis, with MP2 in a quadruple-zeta one, in PySCF, 2 runs (2 to 3 atoms): 10 to 11 s each on 8 vCPUs (AMD EPYC)."]}